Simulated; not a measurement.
{"property": "XPS core-level shifts at a defect", "host": "α-quartz SiO₂", "formula": "SiO2", "space_group": "P3_221", "defect": "Al on a site of Si next to S on a site of O", "symbol": "Al_Si–S_O(+3)", "charge": 3, "series": ["Core-level shifts of Al in α-quartz SiO₂", "Core-level shifts of S in α-quartz SiO₂", "Core-level shifts of the host's atoms around a guest on a site of Si next to S on a site of O in α-quartz SiO₂"], "method": "Every value is calculated by DFT, and not measured, in the plane-wave PAW program VASP 6.6.1. The cell has 144 sites, on a lattice from r²SCAN in our DFT code, with one mean-value k-point, a cutoff of 410 eV and the PAW files Al_GW, O, S_GW and Si_GW. The start is the lowest state of this charge in an earlier search of many sites, shapes and spins, in r²SCAN and HSE06. Its relaxation is in the meta-GGA r²SCAN, as a closed shell. That state's bonds, charges and core levels are used to choose at most three atoms, within 5.5 Å of the defect. On that structure, r²SCAN, the screened hybrid HSE06 and the GGA PBEsol give each one's binding energy as the difference of two total energies (ΔSCF), without and with a whole core hole. Its electron leaves the cell, the valence electrons relax, and the atoms and the other core electrons are held. The hole has no spin, and there is no spin–orbit coupling. Such an energy holds a constant of the PAW file, so only its shift is given, from a reference in the same supercell. Our own code aligns each cell with the perfect one by its far atoms' core levels, and takes out the potential of a charged defect's images, as Kumagai and Oba's point charges (Phys. Rev. B 89, 195205) in the crystal's calculated static permittivity. Bader charges are from critic2, with the smooth valence density summed in the whole density's basins, so they can differ from all-electron ones. The warm-ups start from neutral atoms' density, which in a charged cell draws a harmless warning from VASP's mixer (BRMIX).", "definitions": "A positive shift is to a higher binding energy. It's that between two peaks of one sample, with one Fermi level, in the limit of few defects. A defect that moves the Fermi level also moves all the peaks together, which isn't counted. A charged defect's own potential is counted, with no screening by free carriers or by a nearby defect of the other sign. The initial-state part is from the Kohn–Sham core level in the ground state, and the screening part is the rest, which is negative where the electrons screen the hole better than at the reference. The final state is the one that an SCF with a closed shell reached, and there are no satellites, widths or intensities. Few atoms lie beside a dilute defect, so a shift doesn't show that its peak could be seen. A small v is a vacancy.", "lab_check": "This method missed its lab check, whose mark was a mean miss of 25%. On 36 shifts of a host's atom with one or two known bonds changed, r²SCAN's mean miss was 0.63 eV, or 56% of the measured shifts' mean size (59% in HSE06 and 52% in PBEsol). Of the 34 that were measured at 0.3 eV or more, it gave 33 the right sign and 1 almost no shift, but it gave the smaller shift of Si–H in silicon the wrong sign. All are lines of O, C, Si, Ge or As, so no metal's line was checked, and none was measured at a lone defect in a bulk crystal. They are of the same bond at a surface, at an interface or in a film, where its strain, screening and charge differ. Our shift was too large in 13 of the 14 where our defect was charged (mostly O–H), and too small in 15 of the 22 where it was neutral. On 6 shifts between two forms of a guest, mostly in heavily doped or implanted samples, r²SCAN's mean miss was 2.55 eV (89%), with every sign right. Most of that miss is from two shifts in SiO₂ between forms of opposite charge, which it made about 2.5 times too large.", "known_error": "In our tests in r²SCAN, a cell about twice as large moved 35 shifts at 16 charged defects by a mean 0.02 eV (1.5% of their mean size) and at most 0.08, and 12 shifts at 6 neutral ones by a mean 0.04 eV (6%) and at most 0.15, at a deep defect in silicon. A cutoff of 600 eV with harder PAW files for the light elements moved 20 shifts by a mean 0.01 eV (0.7%). Like atoms' core levels in the perfect cells differ by up to 0.04 eV, and mostly by under 0.01, so a shift of under 0.1 eV means little. Searching 61 defects again, with three times the random moves, found a lower state at 7 of their 183 stable charges (4%).", "notes": ["In our tests on a few gas molecules, the frozen core of this PAW file for Al put two Al 2p shifts a mean 0.15 eV (12%) off all-electron ΔSCF's in PySCF.", "In our tests on a few gas molecules, the frozen core of this PAW file for S made S 2p shifts about 6% larger than all-electron ΔSCF's in PySCF."], "lines": [{"line": "Al 2p", "atom": "Al1", "which": "the defect's own Al", "neighbours_in_r²SCAN": "4 O at 1.65 to 1.89 Å", "Bader_charge_in_r²SCAN_e": 2.49, "against": "the line of Al_Si(-1) in the same crystal", "shift_eV": {"r²SCAN": 6.47, "HSE06": 6.54, "PBEsol": 6.27}, "agreement_between_methods": "The three methods agree on the sign. They span 0.27 eV, or 4% of their mean size.", "parts_in_r²SCAN_eV": {"initial_state": 6.62, "screening": -0.15}, "alignment_and_images_included_in_r²SCAN_eV": 2.88, "reference_sites_in_r²SCAN": [{"neighbours": "4 O at 1.73 Å", "Bader_charge_e": 2.49}]}, {"line": "S 2p", "atom": "S2", "which": "the defect's own S", "neighbours_in_r²SCAN": "2 O at 1.60 to 1.78 Å", "Bader_charge_in_r²SCAN_e": 1.15, "against": "the line of S_O(0) in the same crystal", "note": "With the hole the lowest empty level lies only 0.07 eV in r²SCAN and 0.03 eV in PBEsol above the highest filled one, at this k-point, and the far atoms feel only part of the charge that they do of a hole in the perfect crystal (60% in r²SCAN and 51% in PBEsol). So some charge may have fallen towards that hole, or another final state may lie close by, and this shift is less sure.", "shift_eV": {"r²SCAN": 6.6, "HSE06": 6.89, "PBEsol": 6.31}, "agreement_between_methods": "The three methods agree on the sign. They span 0.58 eV, or 9% of their mean size.", "parts_in_r²SCAN_eV": {"initial_state": 6.69, "screening": -0.09}, "alignment_and_images_included_in_r²SCAN_eV": 2.09, "reference_sites_in_r²SCAN": [{"neighbours": "2 Si at 2.07 to 2.08 Å", "Bader_charge_e": -1.39}]}, {"line": "O 1s", "atom": "O3", "which": "the O whose bonds the defect changes most, or one of several such, which is on or near a site of its own, 1.5 Å from the nearest part of the defect", "neighbours_in_r²SCAN": "1 Si at 1.77 Å, 1 S at 1.78 Å and 1 Al at 1.85 Å", "Bader_charge_in_r²SCAN_e": -1.38, "against": "the line of O in the perfect crystal", "shift_eV": {"r²SCAN": 4.2, "HSE06": 4.26, "PBEsol": 4.11}, "agreement_between_methods": "The three methods agree on the sign. They span 0.15 eV, or 4% of their mean size.", "parts_in_r²SCAN_eV": {"initial_state": 5.16, "screening": -0.96}, "alignment_and_images_included_in_r²SCAN_eV": 2.15, "reference_sites_in_r²SCAN": [{"neighbours": "2 Si at 1.61 to 1.62 Å", "Bader_charge_e": -1.62}]}], "structure_in_r²SCAN": {"shape": "One Al lies between the sites, with 4 O at 1.65 to 1.89 Å. One S lies between the sites, with 2 O at 1.60 to 1.78 Å. A 2-fold site of O is empty, 3.45 Å from the Al and 1.26 Å from the S. A 4-fold site of Si is empty, 1.94 Å from the Al and 1.19 Å from the S. The two empty sites are 1.62 Å apart. Those two atoms are 2.97 Å apart.", "largest_force_eV_per_Å": 0.03, "triplet_above_the_closed_shell_at_this_structure_and_k_point_eV": 2.3, "nearest_and_most_shifted_atoms": {"columns": "atom, x, y and z (Å from the defect's middle), Bader charge (e), and initial-state shift (eV; Al 2p, O 1s, S 2p and Si 2p) from its own site in the perfect crystal, or for one of the defect's own atoms from its reference", "rows": ["Al1 0.577 1.707 1.002 +2.49 +6.62", "S2 -0.807 -0.569 -0.319 +1.15 +6.69", "O3 -0.476 1.175 -0.417 -1.38 +5.16", "O4 -0.989 -0.623 1.268 -1.35 +4.43", "O5 1.667 0.473 1.136 -1.60 +1.86", "O6 1.192 3.448 1.001 -1.65 +4.38", "O7 -0.466 2.489 2.368 -1.65 +4.50", "Si8 1.367 -2.474 -1.640 +3.10 +3.47", "O9 1.998 -1.467 -2.633 -1.60 +3.14", "O10 2.069 -2.814 -0.282 -1.59 +3.08", "Si11 -0.049 4.095 1.968 +3.21 +3.44", "O12 0.326 -3.482 -2.237 -1.60 +3.03", "Si13 -2.513 -0.352 2.010 +3.22 +2.65", "O14 -2.354 0.944 -2.271 -1.60 +2.41", "O15 -3.439 0.246 0.855 -1.61 +2.25", "Si16 -1.425 2.055 -1.629 +3.22 +2.90"]}, "references": {"Al_Si(-1)": "One Al lies on a 4-fold site of Si, with 4 O at 1.73 Å.", "S_O(0)": "One S lies 0.62 Å from a 2-fold site of O, with 2 Si at 2.07 to 2.08 Å."}, "primitive_cell_Å": ["4.9192 0.0000 0.0000", "-2.4596 4.2602 0.0000", "0.0000 0.0000 5.4160"], "supercell_matrix": [[-2, 1, 0], [-2, -3, 0], [2, 1, 2]], "nearest_image_Å": 13}, "run_times": ["r²SCAN relaxation in VASP, with core levels and a triplet's single point, 2 runs (144 atoms): 1,384 to 3,625 s each on 16 vCPUs (AMD EPYC).", "r²SCAN relaxation of the perfect cell in VASP, with core levels and Bader charges (144 atoms): 271 s on 16 vCPUs (Intel Xeon).", "r²SCAN relaxation in VASP, with core levels, a triplet's single point and Bader charges (144 atoms): 1,072 s on 16 vCPUs (AMD EPYC).", "r²SCAN single point in VASP, and its Bader charges in critic2, 4 runs (144 atoms): 171 to 195 s each on 16 vCPUs (AMD EPYC).", "r²SCAN single points without a core hole and with each, in VASP, from a semilocal warm-up, 4 runs (144 atoms): 248 to 791 s each on 16 vCPUs (AMD EPYC).", "HSE06 single point without a core hole, in VASP, from a semilocal warm-up, 4 runs (144 atoms): 608 to 873 s each on 16 vCPUs (AMD EPYC).", "HSE06 single point with a core hole, in VASP, from a semilocal warm-up, 6 runs (144 atoms): 463 to 1,044 s each on 16 vCPUs (AMD EPYC, Intel Xeon).", "PBEsol single points without a core hole and with each, in VASP, from a semilocal warm-up, 4 runs (144 atoms): 157 to 571 s each on 16 vCPUs (AMD EPYC).", "PBEsol single point without a core hole, in VASP, from a semilocal warm-up (144 atoms): 74 s on 16 vCPUs (Intel Xeon)."]}